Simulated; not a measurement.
{"formula": "Y3Al5O12", "space_group": "Ia-3d", "property": "the electronic and static permittivities, Born charges and optical vibrations at Γ", "method": {"name": "the dielectric response, starting from the crystal as relaxed in HSE06+D3", "program": "our DFT code", "run_in": "HSE06+D3", "as_run": ["Our DFT code calculated the response to a field and the vibrations at Γ by perturbation theory in HSE06+D3, for the relaxed crystal. The force constants come from a coarser k-mesh than usual, and are corrected by the change that r²SCAN shows between the two."], "by_quantity": ["birefringence: HSE06+D3, of the electrons alone, at long wavelengths; in size", "refractive index: HSE06+D3, of the electrons alone, at long wavelengths"], "in_general": "Perturbation theory gives the electronic permittivity and, except in most magnets, the Born charges. Where it can't take the ground state's functional, another stands in. Harmonic vibrations give the ions' part. Against measurements, r²SCAN's electronic permittivity was typically 5% off (HSE06's 2%), at worst 31% high or 66% low, and the top frequency 3%. Across 120 crystals, r²SCAN's static permittivity was typically 4% off below 20, and 21% above. Our DFT code gives the electrons' response and force constants. A repeat uses VASP. Our own scripts take slopes where runs give only forces or Berry phases, impose symmetry and sum rules, find the modes, and apply Gonze and Lee's formulas."}, "notes": ["Our DFT code calculated the response to a field and the vibrations at Γ by perturbation theory in HSE06+D3, for the relaxed crystal. The force constants come from a coarser k-mesh than usual, and are corrected by the change that r²SCAN shows between the two."], "structure": {"cell": {"a": 11.905}, "sites": [["Y", "24c", 0.125, 0, 0.25], ["Al", "16a", 0, 0, 0], ["Al", "24d", 0.375, 0, 0.25], ["O", "96h", 0.0306, 0.0511, 0.6489]], "relaxed_in": "HSE06+D3", "starting_structure": "a measured one from the Crystallography Open Database"}, "values": {"electronic_permittivity": 3.3, "static_permittivity": 10.5, "refractive_index": 1.816, "birefringence": 0, "lowest_optical_vibration_at_Γ_in_cm⁻¹": 124, "highest_vibration_at_Γ_without_the_longitudinal_shift_in_cm⁻¹": 892, "highest_vibration_at_Γ_with_the_longitudinal_shift_in_cm⁻¹": 892}, "notes_on_the_results": {"notes": ["Electronic permittivity ε∞, with the ions held: 3.30. Well below the gap and above the vibrations, the mean gives a refractive index of 1.816.", "Born charges in e, as means over directions: Y +3.65, Al1 +3.02 (principal values +2.85, +2.85 and +3.36), Al2 +2.69 (principal values +2.53, +2.53 and +3.01), O −2.09.", "Static permittivity, with the ions free and the cell held: 10.5. Of the 7.21 that the ions add to the mean, 1.38 comes from the vibration at 167 cm⁻¹ (kinetic energy 66% Y, 18% O and 16% Al), 1.02 from that at 466 cm⁻¹ (67% Al and 30% O) and 0.90 from that at 335 cm⁻¹ (47% Al, 41% O and 12% Y). The polar vibrations' mean frequency, weighted by what each adds and taken over inverse squares, is 280 cm⁻¹.", "Optical vibrations at Γ, without the longitudinal shift, run from 124 to 892 cm⁻¹, and number 237. The lowest one's kinetic energy is 81% Y and 12% O, and the highest one's 59% O and 41% Al. With the field that a long polar wave brings, the polar vibrations reach 882 cm⁻¹ at most, so the highest frequency is still the 892 of one that isn't polar."]}, "run_times": {"this_calculation": ["Our DFT code, HSE06+D3 DFPT Γ-point phonons with their ground state (80 atoms, 2×2×2 k-mesh): 15 min on 32 vCPUs (Intel Xeon).", "Our DFT code, r²SCAN DFPT Γ-point phonons with their ground state, 2 runs (80 atoms): 44 s (2×2×2 k-mesh) and 3.2 min (3×3×3 k-mesh) on 16 vCPUs.", "Our DFT code, HSE06 single point (80 atoms, 2×2×2 k-mesh): 28 s on 16 vCPUs (AMD EPYC).", "Our DFT code, HSE06 DFPT permittivity and Born charges with their ground state (80 atoms, 2×2×2 k-mesh): 8.3 min on 32 vCPUs (Intel Xeon).", "Together these used 13 vCPU-hours."]}}